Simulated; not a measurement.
{"formula": "BiCrO4F", "space_group": "C2/m", "property": "relaxed structure and formation energy", "method": {"name": "r²SCAN", "program": "dft", "known_error": "On oxides and halides in our tests, it missed measured formation enthalpies by 0.07 eV per atom and volumes by 1% on average. Its competing phases and elements may have used one too. Put on one zero, their energies agreed within 0.13 meV per atom in nine of ten, but about one magnetic run in fifty ended in another state."}, "notes": ["A learned potential took the relaxation's first steps, and DFT finished it. No distortion of lower symmetry was looked for, except any that an order of spins or orbitals brings, so the crystal may be unstable against one.", "The values with spin–orbit coupling rest on a further run, with no atom moved. All the others leave it out. In our tests on four compounds of Pb, formation energies lay 0.12 eV per atom below measured enthalpies on average without the coupling, and 0.03 below with it.", "The hull is built from a list of measured and predicted phases of these elements, in the same method. Most of those were relaxed by a learned potential and then loosely by DFT, which in a few left the potential's cell as it was.", "In our tests the cohesive energies of 22 transition metals missed by 0.4 eV per atom on average, and a compound carries its elements' errors in proportion.", "Without spin–orbit coupling, which lowers free atoms of Tl, Pb, Bi and Po, the cohesive energy is too high.", "A label such as O1 counts that element's sites, in the structure's order.", "Our list of phases has no other structure of this formula, so none was compared."], "values": {"formation_energy_eV_per_atom": -1.857, "energy_above_hull_meV_per_atom": 0, "cohesive_energy_eV_per_atom": 4.43, "band_gap_eV": 2.46, "gap_is_direct": false, "least_direct_gap_eV": 2.68, "density_g_per_cm3": 5.1, "volume_Å3_per_atom": 15.99, "magnetic_order": "none", "formation_energy_with_spin_orbit_eV_per_atom": -1.775, "band_gap_with_spin_orbit_eV": 2.39, "least_direct_gap_with_spin_orbit_eV": 2.61, "dimensions_of_bonding": 3, "is_polar": false, "nearest_neighbours_Å": {"Cr–O": 1.6, "Bi–F": 2.2}, "neighbours": {"Bi": "2 F at 2.20 and 2.32 Å and 6 O at 2.30 to 2.75 Å [distorted BiF₂O₆ triangular dodecahedron]", "Cr": "4 O (1 at 1.60, 1 at 1.63 and 2 at 1.67 Å) [CrO₄ tetrahedron, angles 104 to 111°]", "O1": "1 Cr at 1.63 Å and 1 Bi at 2.30 Å (Cr–O–Bi 155°)", "O2": "1 Cr at 1.60 Å and 1 Bi at 2.53 Å (Cr–O–Bi 160°)", "O3": "1 Cr at 1.67 Å and 2 Bi at 2.33 and 2.75 Å", "F": "2 Bi at 2.20 and 2.32 Å (113° apart)"}, "shortest_distances_of_other_pairs_Å": {"Bi–Cr": 3.44, "Bi–Bi": 3.76}, "lowest_mixture_of_other_formulas": [{"formula": "Bi2Cr4O15", "space_group": "P-1", "share_of_atoms": 0.75, "formation_energy_eV_per_atom": -1.683}, {"formula": "Bi2OF4", "space_group": "C2/c", "share_of_atoms": 0.25, "formation_energy_eV_per_atom": -2.34, "structure_is_from": "the Materials Project"}], "energy_above_that_mixture_meV_per_atom": -10}, "structure": {"cell": {"a": 9.503, "b": 7.255, "c": 6.776, "beta": 106.58}, "sites": [["Bi", "4i", 0.2037, 0, 0.1262], ["Cr", "4i", 0.3495, 0, 0.7166], ["O", "4i", 0.2476, 0, 0.4778], ["O", "4i", 0.4801, 0, 0.2741], ["O", "8j", 0.1885, 0.3193, 0.1558], ["F", "4i", 0.0143, 0, 0.8213]], "relaxed_in": "r²SCAN", "before_relaxation": {"source": "a calculated one from the Alexandria database", "space_group": "C2/m", "cell": {"a": 9.582, "b": 7.348, "c": 6.857, "beta": 106.58}, "sites": [["Bi", "4i", 0.2043, 0, 0.1242], ["Cr", "4i", 0.3483, 0, 0.7179], ["O", "4i", 0.2485, 0, 0.477], ["O", "4i", 0.479, 0, 0.2686], ["O", "8j", 0.1917, 0.3191, 0.155], ["F", "4i", 0.0153, 0, 0.8217]]}}, "notes_on_the_results": {"notes": ["Through its 6 O and 2 F, Bi shares edges with 3 Bi and 1 Cr, and corners with 4 Cr. Through its 4 O, Cr shares an edge with 1 Bi, and corners with 4 Bi.", "The formation energy is relative to rhombohedral Bi, antiferromagnetic bcc Cr, O₂ molecules and F₂ molecules.", "The relaxed crystal is itself among the listed phases, one from Alexandria.", "No moments survive from a start with parallel spins.", "The band gap is indirect, from a point near k = (0.37, 0, 0.24) to the zone-boundary point k = (1, 0, −0.5). The least direct gap lies at a point near k = (0.53, 0, 0.2). Here k is in the reciprocal axes of the conventional cell.", "Without spin–orbit coupling, a wide gap in r²SCAN of an oxide of Bi is typically within about 10% of the measured edge of absorption."]}, "run_times": {"relaxation_and_ground_state": ["The learned potential PET-OMat, first guess at the structure, which DFT may not use (14 atoms): 12 s on 4 vCPUs (AMD EPYC).", "r²SCAN single point, 2 runs (14 atoms): 7 s (30 k-points) and 13 s (48 k-points, spin-polarised) on 4 vCPUs (AMD EPYC).", "r²SCAN single point (14 atoms, 192 k-points): 7 s on 16 vCPUs (AMD EPYC).", "r²SCAN relaxation (14 atoms, 48 k-points, 7 steps): 10 s on 16 vCPUs (AMD EPYC).", "r²SCAN single point with band energies (14 atoms, 48 k-points, bands at 108 k-points): 10 s on 16 vCPUs (AMD EPYC).", "r²SCAN single point with band energies, 2 runs (14 atoms, 48 k-points): 12 s (bands at 41 k-points) and 12 s (bands at 15 k-points) on 4 vCPUs (AMD EPYC).", "r²SCAN+SOC single point with band energies (14 atoms, 30 k-points, bands at 14 k-points): 11 s on 16 vCPUs (AMD EPYC).", "Together these used 14 vCPU-minutes."]}}